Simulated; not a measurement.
{"material": "amorphous SiO₂/largely crystalline HfO₂ with an oxide layer of 75% Nd and 25% Sr", "family": "dipole layers between amorphous silica and largely crystalline hafnia", "design": {"dopant": "Nd", "codopant": "Sr", "share": 25}, "added_cations_1e14_per_cm2": {"Nd": 5.44, "Sr": 1.81}, "method": "Learned potentials made this structure. NEP89 quenched the two films, and PET-MAD relaxed them, and then, with every mass set to 25 u, melted the middle of the stack at 5000 K, held it at 3200 K for 4.5 ps, cooled it to 1400 K in 9 ps and then to 100 K, and relaxed it. r²SCAN in our DFT code at 500 eV (PAW, Γ point, dipole correction) then relaxed it for up to 12 steps, towards 0.12 eV/Å. Atoms tagged 0 stayed where the potentials put them, and those tagged 2 moved as one body. The undoped stacks' and crystalline oxides' values were calculated beforehand in our DFT code, with the same PAW files. A threshold shift is the vacuum step of a blank, which is the same stack with a layer of HfO₂, less this stack's. The learned potential is poor for open 4f shells, so it melted La in place of Nd, and only the DFT relaxation tells the two apart. There Nd is trivalent, with its 4f electrons held in the core, so their levels are left out of the gap.", "check_against_measurements": "This method missed its check: for six elements, differences between mean shifts were 0.32 V off, where 0.25 was allowed and predicting no change gives 0.44. That supports a large change's direction, and not its size. The other quantities are unchecked. No measured shift was compared for Nd. Measured with Sr alone, in other stacks: the most negative of five caps of unknown dose (Kirsch et al., Applied Physics Letters, 2008), whose shifts were 0.25 to 0.6 V in size (Sivasubramani et al., VLSI Symposium 2007).", "limits": "There is no silicon channel, gate metal or fixed charge, and the layer was put at the interface by hand. The potentials have no explicit long-range electrostatics. PET-MAD's energies favour large dipoles more than r²SCAN's do, so it probably exaggerates differences between layers. The slab's free faces can set its gap. The melt's height is fixed by an assumed volume for each oxide, which the added thickness mostly repeats.", "note": "This is one small glass. Its step scatters from glass to glass by 0.6 to 1.2 V, depending on the layer, so only the mean of many is a prediction. A state's shares are as our DFT code divides it among the atoms, and another division would give other shares.", "caution": "Some of these results are doubtful; see the notes after them.", "zero_of_the_shifts": "The blank only adds HfO₂ to HfO₂, which should shift nothing, yet its vacuum step lies 0.26 ± 0.05 V from that of the stack with no layer, for an unknown cause. So the zero of these shifts is unsure by about that much, and those from the blank were mostly more negative than the measured ones.", "threshold_shift_of_all_cells_V": {"mean": -0.916, "standard_error": 0.079, "cells": 127, "mean_from_the_stack_with_no_layer": -0.652}, "r2SCAN": {"vacuum_step_hafnia_less_silica_eV": -1.389, "slab_gap_eV": 4.097, "highest_filled_state_shares": {"O": 0.94, "Si": 0.0, "Hf": 0.04, "Nd": 0.01, "Sr": 0.0}, "lowest_empty_state_shares": {"O": 0.41, "Si": 0.0, "Hf": 0.58, "Nd": 0.01, "Sr": 0.0}, "threshold_shift_V": 0.298, "largest_force_left_eV_per_angstrom": 0.116, "dopants": {"Nd": {"effective_coordination_number": 4.91, "oxygen_bond_angstrom": 2.361, "share_of_its_oxygens_on_Si": 0.46, "share_of_its_oxygens_on_Hf": 0.54}, "Sr": {"effective_coordination_number": 5.43, "oxygen_bond_angstrom": 2.588, "share_of_its_oxygens_on_Si": 0.75, "share_of_its_oxygens_on_Hf": 0.42}}, "Si_O_Si_bridges": 40, "oxygens_on_one_Si": 16, "O_O_bonds": 0}, "structure_from_the_learned_potentials": {"cell_angstrom": [10.5, 10.5, 29.0], "elements": "O O O Si O O Si Si O O O O O O Si O O Si Si O O O Si O O Si Si Si Si O O O Si Si O O O O O O O O O Si O Si O O O O O O Si Si Si O Si O Si O Si O O Si O Si Si O O O O O O O Hf Hf O O O Hf O O O Hf O Hf Hf O O O O Hf O Hf O O Hf O Hf O Hf O O Hf O Hf O O O O O O Hf O O O O Hf Hf Hf O O O O O Hf O Hf O O O Hf Hf Hf O O Hf O Hf O O O O O O O O O Nd O O O Nd O Nd Sr Sr Nd Nd O Nd O O", "tags": "0101010001001100011110011111000000101000011100110011001110000000111100112121111221111222211111112111122221221222211122112221111212112112212211211111111111111111111", "positions_angstrom": [[1.491, 1.993, 8.652], [3.592, 2.924, 10.434], [9.067, 2.102, 5.146], [0.706, 10.458, 12.379], [9.126, 8.83, 7.304], [6.654, 9.737, 11.807], [10.117, 4.784, 8.028], [3.852, 3.66, 6.315], [1.049, 8.034, 7.37], [5.96, 7.633, 10.279], [8.272, 7.332, 5.303], [5.706, 0.946, 7.873], [7.474, 1.775, 9.889], [0.167, 10.253, 8.546], [5.2, 6.271, 6.93], [8.322, 10.027, 5.108], [3.523, 3.583, 7.875], [1.069, 0.649, 9.483], [3.886, 4.099, 11.605], [1.732, 4.395, 9.872], [8.765, 7.523, 11.913], [2.605, 4.09, 5.403], [10.39, 8.672, 8.306], [3.306, 7.792, 10.183], [10.391, 3.632, 11.895], [6.549, 9.514, 15.753], [6.258, 9.285, 10.32], [0.436, 4.719, 10.841], [1.323, 4.971, 5.777], [8.034, 4.657, 5.5], [4.728, 7.453, 5.924], [4.507, 6.543, 8.377], [7.152, 0.854, 8.624], [3.943, 8.838, 6.22], [4.562, 5.484, 10.893], [4.949, 4.838, 6.225], [9.839, 4.817, 9.609], [9.481, 3.463, 7.324], [6.614, 1.457, 5.427], [8.233, 0.871, 7.405], [0.058, 4.29, 5.038], [10.209, 7.918, 9.69], [10.022, 0.518, 13.332], [4.57, 6.777, 9.948], [1.112, 4.947, 7.405], [1.286, 8.006, 5.758], [5.112, 10.056, 15.176], [2.365, 10.255, 9.834], [4.82, 10.1, 5.793], [6.773, 6.34, 7.191], [7.178, 8.342, 14.788], [0.578, 6.251, 11.488], [9.26, 3.594, 5.707], [5.319, 1.043, 6.283], [2.58, 3.204, 9.154], [1.552, 8.384, 15.204], [3.471, 9.212, 9.371], [9.29, 6.03, 7.388], [9.034, 8.709, 5.679], [0.013, 8.662, 5.03], [8.076, 6.075, 6.307], [2.578, 8.879, 5.369], [1.52, 6.485, 5.28], [8.101, 0.973, 5.782], [2.224, 5.608, 15.759], [3.078, 4.374, 16.412], [10.2, 7.648, 11.292], [0.636, 8.826, 12.03], [3.565, 8.89, 7.799], [4.25, 2.17, 5.887], [4.766, 9.918, 10.075], [7.591, 0.184, 15.959], [6.919, 5.274, 23.264], [8.941, 0.212, 18.499], [4.207, 5.511, 23.364], [2.371, 8.459, 19.623], [8.107, 7.534, 19.129], [9.956, 8.412, 17.337], [10.254, 2.68, 18.502], [4.323, 1.608, 23.403], [8.231, 0.159, 23.406], [0.209, 7.392, 20.094], [5.058, 3.411, 19.841], [0.825, 7.086, 16.551], [6.312, 8.618, 17.16], [6.988, 7.201, 22.577], [1.425, 3.467, 21.794], [5.285, 7.224, 23.797], [0.005, 3.391, 23.383], [4.163, 9.029, 18.793], [3.814, 1.438, 17.659], [9.606, 8.995, 19.247], [3.007, 1.086, 20.008], [6.007, 8.324, 19.115], [8.272, 1.276, 21.068], [3.242, 9.261, 21.307], [9.581, 8.982, 23.199], [0.042, 5.002, 21.284], [6.418, 4.26, 18.363], [0.367, 0.817, 10.953], [9.392, 5.884, 19.632], [8.047, 7.959, 23.97], [8.334, 6.084, 21.433], [9.197, 5.011, 22.957], [5.714, 1.858, 21.97], [4.882, 1.37, 19.287], [2.737, 2.018, 22.322], [4.917, 5.298, 21.549], [5.645, 6.239, 19.085], [2.353, 4.924, 22.801], [3.002, 10.4, 23.563], [8.506, 8.915, 21.488], [6.409, 3.78, 21.815], [1.86, 3.405, 17.025], [0.947, 9.907, 19.824], [2.724, 6.637, 20.45], [10.28, 6.671, 23.443], [4.196, 8.838, 23.033], [5.889, 3.746, 14.439], [1.863, 1.855, 18.483], [4.654, 3.558, 23.878], [5.515, 10.419, 23.523], [8.042, 3.198, 22.862], [0.396, 5.636, 18.186], [2.228, 7.844, 17.752], [10.28, 4.088, 16.948], [4.001, 4.745, 17.719], [9.408, 1.703, 22.74], [6.73, 2.225, 18.3], [0.229, 0.253, 23.351], [7.626, 3.867, 20.182], [8.497, 1.972, 19.233], [6.851, 0.018, 21.898], [3.758, 5.072, 19.706], [2.611, 4.58, 12.449], [2.9, 7.251, 23.259], [1.71, 0.122, 21.83], [10.117, 2.7, 15.528], [1.317, 6.729, 22.052], [5.822, 8.672, 21.63], [0.363, 1.774, 21.235], [9.853, 5.77, 15.742], [0.859, 8.698, 22.166], [6.223, 10.4, 19.817], [8.438, 4.824, 17.999], [1.342, 0.499, 17.16], [6.707, 5.504, 14.089], [7.148, 2.41, 13.754], [9.781, 0.353, 15.889], [4.403, 8.299, 12.949], [4.996, 3.493, 12.588], [6.426, 4.38, 16.392], [6.638, 7.334, 12.732], [2.149, 0.411, 12.966], [4.54, 10.419, 12.847], [2.382, 6.984, 13.274], [1.418, 2.939, 13.797], [3.152, 9.667, 16.51], [7.698, 6.438, 16.124], [3.914, 3.626, 15.239], [8.47, 2.015, 12.001], [7.217, 9.772, 9.155], [2.27, 3.757, 19.939]]}, "structure_after_r2SCAN": {"cell_angstrom": [10.5, 10.5, 29.0], "elements": "O O O Si O O Si Si O O O O O O Si O O Si Si O O O Si O O Si Si Si Si O O O Si Si O O O O O O O O O Si O Si O O O O O O Si Si Si O Si O Si O Si O O Si O Si Si O O O O O O O Hf Hf O O O Hf O O O Hf O Hf Hf O O O O Hf O Hf O O Hf O Hf O Hf O O Hf O Hf O O O O O O Hf O O O O Hf Hf Hf O O O O O Hf O Hf O O O Hf Hf Hf O O Hf O Hf O O O O O O O O O Nd O O O Nd O Nd Sr Sr Nd Nd O Nd O O", "tags": "0101010001001100011110011111000000101000011100110011001110000000111100112121111221111222211111112111122221221222211122112221111212112112212211211111111111111111111", "positions_angstrom": [[1.491, 1.993, 8.652], [3.643, 2.854, 10.349], [9.067, 2.102, 5.146], [0.907, 10.272, 12.309], [9.126, 8.83, 7.304], [6.772, 9.614, 11.774], [10.117, 4.784, 8.028], [3.852, 3.66, 6.315], [1.049, 8.034, 7.37], [6.018, 7.564, 10.23], [8.272, 7.332, 5.303], [5.706, 0.946, 7.873], [7.523, 1.716, 9.91], [0.153, 10.247, 8.576], [5.2, 6.271, 6.93], [8.322, 10.027, 5.108], [3.523, 3.583, 7.875], [1.12, 0.629, 9.461], [3.983, 3.988, 11.524], [1.736, 4.339, 9.865], [8.863, 7.467, 11.87], [2.605, 4.09, 5.403], [10.39, 8.672, 8.306], [3.336, 7.773, 10.187], [10.411, 3.473, 11.836], [6.767, 9.111, 15.596], [6.322, 9.214, 10.291], [0.426, 4.605, 10.817], [1.323, 4.971, 5.777], [8.034, 4.657, 5.5], [4.728, 7.453, 5.924], [4.507, 6.543, 8.377], [7.152, 0.854, 8.624], [3.943, 8.838, 6.22], [4.566, 5.443, 10.864], [4.949, 4.838, 6.225], [9.827, 4.773, 9.604], [9.481, 3.463, 7.324], [6.614, 1.457, 5.427], [8.233, 0.871, 7.405], [0.058, 4.29, 5.038], [10.251, 7.842, 9.648], [10.218, 0.263, 13.285], [4.593, 6.749, 9.946], [1.112, 4.947, 7.405], [1.286, 8.006, 5.758], [5.293, 9.659, 15.113], [2.431, 10.261, 9.76], [4.82, 10.1, 5.793], [6.773, 6.34, 7.191], [7.348, 7.979, 14.564], [0.617, 6.12, 11.466], [9.26, 3.594, 5.707], [5.319, 1.043, 6.283], [2.592, 3.175, 9.135], [1.7, 8.092, 14.999], [3.523, 9.191, 9.375], [9.29, 6.03, 7.388], [9.034, 8.709, 5.679], [0.013, 8.662, 5.03], [8.076, 6.075, 6.307], [2.578, 8.879, 5.369], [1.52, 6.485, 5.28], [8.101, 0.973, 5.782], [2.476, 5.291, 15.493], [3.272, 4.023, 16.143], [10.29, 7.541, 11.242], [0.812, 8.673, 11.916], [3.565, 8.89, 7.799], [4.25, 2.17, 5.887], [4.822, 9.857, 10.106], [7.807, -0.224, 15.792], [7.145, 4.798, 22.987], [9.226, -0.206, 18.228], [4.433, 5.035, 23.087], [2.588, 7.998, 19.365], [8.326, 7.092, 18.88], [10.121, 7.991, 17.051], [10.467, 2.308, 18.294], [4.55, 1.132, 23.127], [8.457, -0.317, 23.129], [0.429, 6.941, 19.822], [5.279, 2.954, 19.563], [1.021, 6.689, 16.281], [6.597, 8.126, 16.941], [7.215, 6.725, 22.301], [1.651, 2.991, 21.518], [5.512, 6.748, 23.52], [0.231, 2.915, 23.106], [4.383, 8.59, 18.482], [4.033, 1.074, 17.363], [9.817, 8.552, 18.977], [3.231, 0.651, 19.695], [6.216, 7.857, 18.872], [8.498, 0.803, 20.791], [3.487, 8.808, 21.024], [9.808, 8.505, 22.922], [0.273, 4.532, 21.01], [6.65, 3.849, 18.094], [0.483, 0.738, 10.967], [9.616, 5.448, 19.368], [8.274, 7.483, 23.694], [8.56, 5.608, 21.156], [9.423, 4.534, 22.681], [5.94, 1.381, 21.694], [5.114, 0.93, 18.978], [2.964, 1.541, 22.045], [5.144, 4.822, 21.272], [5.864, 5.779, 18.862], [2.579, 4.447, 22.524], [3.228, 9.924, 23.286], [8.732, 8.438, 21.212], [6.635, 3.303, 21.539], [2.039, 3.033, 16.679], [1.169, 9.432, 19.572], [2.947, 6.18, 20.18], [10.506, 6.194, 23.167], [4.423, 8.362, 22.756], [6.08, 3.49, 14.21], [2.103, 1.498, 18.2], [4.88, 3.082, 23.602], [5.741, 9.942, 23.247], [8.268, 2.722, 22.585], [0.612, 5.228, 17.902], [2.418, 7.434, 17.491], [10.416, 3.684, 16.71], [4.172, 4.358, 17.466], [9.635, 1.227, 22.464], [6.964, 1.81, 18.012], [0.456, -0.223, 23.074], [7.862, 3.405, 19.91], [8.72, 1.528, 18.967], [7.077, -0.458, 21.621], [3.982, 4.619, 19.447], [2.714, 4.378, 12.41], [3.126, 6.775, 22.982], [1.937, -0.355, 21.553], [10.245, 2.239, 15.378], [1.543, 6.252, 21.775], [6.048, 8.196, 21.354], [0.588, 1.302, 20.964], [10.076, 5.355, 15.462], [1.085, 8.221, 21.89], [6.447, 9.944, 19.54], [8.632, 4.444, 17.718], [1.544, 0.11, 16.929], [6.973, 5.23, 13.846], [7.22, 2.056, 13.57], [10.008, -0.09, 15.702], [4.602, 8.02, 12.834], [5.186, 3.409, 12.384], [6.619, 4.112, 16.144], [6.758, 7.086, 12.573], [2.373, 0.195, 12.859], [4.76, 10.163, 12.891], [2.562, 6.772, 13.075], [1.566, 2.682, 13.696], [3.305, 9.264, 16.343], [7.932, 6.072, 15.845], [4.128, 3.263, 14.995], [8.657, 1.742, 11.921], [7.224, 9.749, 9.103], [2.483, 3.302, 19.653]]}, "notes_on_the_results": {"known_limit": "Where our DFT code holds a lanthanide's 4f shell in the core, it uses pslibrary's PAW files with an added f projector. That projector was set by agreement with VASP, so a repeat in VASP isn't wholly independent. "}, "run_times": ["melt and quench of 2 cells with the learned potential PET-MAD, 64 runs (163 atoms): 2,033 to 6,012 s each on 4 vCPUs (AMD EPYC, Intel Xeon).", "r²SCAN relaxation in our DFT code, 127 runs (163 atoms): 137 to 803 s each on 16 vCPUs (AMD EPYC, Intel Xeon).", "HSE06 single point in our DFT code, 4 runs (163 atoms): 498 to 912 s each on 16 vCPUs (AMD EPYC, Intel Xeon)."]}